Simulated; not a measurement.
{"formula": "Ta2NiPd9", "space_group": "P4/mmm", "property": "magnetocrystalline anisotropy and orbital moments", "method": {"name": "r²SCAN with spin–orbit coupling, in the projected form, by second variation, summed by tetrahedra", "program": "dft", "known_error": "On 20 ferromagnetic metals in our tests, given their measured structures and orders, it had the measured easy direction for 16 and the anisotropy constant within a factor of two for 10, but another order can reverse its sign. r²SCAN has no unique form for spins that can tilt. On 60 random magnets with small cells, in the DFT code but with smearing, older PAW data and coarser k-meshes, the spin–orbit part in its multicollinear form, which we trust less, differed from the projected form's by a median of 21%, and had the other sign for 6. In the projected form, second variation came within 10% of self-consistent runs for 56 of the 58 of those that had both."}, "notes": ["In the calculated order, spins are opposed in half of the Ni–Ni pairs at 3.91 Å and in all at 5.53 Å. The real crystal's pattern can be another.", "With so heavy an element, second variation can be a third off a self-consistent result.", "The anisotropy is for 0 K, and includes the dipolar energy. We haven't tested the orbital moments against measurements.", "The remaining notes are on the crystal's structure and ground state.", "r²SCAN can give a metal moments that are too large, or that the real one lacks, and can choose the wrong order."], "structure": {"cell": {"a": 3.91, "c": 11.692}, "sites": [["Ta", "2g", 0, 0, 0.3225], ["Ni", "1a", 0, 0, 0], ["Pd", "1c", 0.5, 0.5, 0], ["Pd", "2e", 0, 0.5, 0.5], ["Pd", "2h", 0.5, 0.5, 0.3353], ["Pd", "4i", 0, 0.5, 0.168]], "relaxed_in": "r²SCAN", "starting_structure": "a calculated one from the Alexandria database"}, "values": {"anisotropy_constant_MJ_per_m3": -0.33, "anisotropy_energy_meV_per_magnetic_atom": -0.36, "easy_plane_at_right_angles_to": "c", "direction_is_clear_of_the_k_point_error": true, "orbital_moments_μB": {"spins along c": {"Ni": 0.091}, "spins along a": {"Ni": 0.095}}}, "ground_state": {"method": "r²SCAN", "program": "dft", "energy_above_hull_meV_per_atom": 41, "magnetic_order": "antiferromagnetic"}, "notes_on_the_results": {"notes": ["Spin–orbit coupling is added to the collinear state by second variation. In r²SCAN the spin moments within atomic spheres are Ni ±1.18 μB.", "The spins lie in the plane at right angles to c. Along c they cost 0.364 meV per magnetic atom more, so K = −0.326 MJ/m³, to within about 0.032 from the k-points and how they are summed. The order has less symmetry than the crystal, and this is for the domain whose spins are reversed by the shortest step along b and kept by that along a.", "In meV per magnetic atom, the energy along a less that along c is made of −0.292 from spin–orbit coupling in second variation with smearing, −0.070 from removing the smearing and −0.002 from the dipolar fields between the atoms (without a sample's shape). Half the change in each element's spin–orbit energy is Ta +0.027, Ni −0.358, Pd +0.054. That splits what two elements cause together equally between them, and would add up to the first part if second order were exact.", "Orbital moments are means over a site's atoms, projected on orthogonalised (Löwdin) atomic orbitals, in second variation, and positive where parallel to the atom's spin.", "The dipolar part is summed over the spin density of the run without spin–orbit coupling. It leaves out each atom's field on itself, taking an atom to be all the points that lie nearest to it.", "In its projected form, r²SCAN sees the spin density only along the direction that is being tested, so a tilt of the spins away from that direction has no exchange field.", "The finest k-mesh has 1,440 points. The directions' energies are summed on it by tetrahedra, which have no smearing but converge more slowly with the k-mesh. The density, the spin and orbital moments and the elements' shares have a Gaussian smearing of 0.1 eV. The PAW data and the cutoff, of 528 eV, are the defaults of the DFT code."]}, "run_times": {"this_property": ["r²SCAN single point (24 atoms, 180 k-points, spin-polarised): 53 s on 16 vCPUs (Intel Xeon).", "NumPy and SciPy, dipolar sum over the spin density: 9 s on 16 vCPUs (Intel Xeon).", "r²SCAN single point with force-theorem magnetic anisotropy, continued from the converged state (24 atoms, 180 k-points, 1,440-point k-mesh for the non-self-consistent bands, spin-polarised): 10 min on 16 vCPUs (Intel Xeon).", "Together these used 3.0 vCPU-hours."]}}